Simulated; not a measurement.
{"step": "Si(CH3)2(N(C(CH3)(NCH(CH3)2))(CH(CH3)2))* → Si(CH3)(N(C(CH3)(NCH(CH3)2))(CH(CH3)2))* + CH3*", "face": "Co(0001)", "about": "Part of a network of reactions for the thermal atomic layer deposition of Co on itself. The slab was cut from the crystal at rev-vdW-DF2's lattice (a = 2.478, c = 4.003 Å), and is 6.0 Å thick, with its lowest 50% of atoms held. It's a magnet in rev-vdW-DF2, with up to 1.7 μB on an atom, and the learned potentials that proposed its structures take no spin. In rev-vdW-DF2's tests of this slab with Cl, CO and an adatom, a finer k-mesh than the energies' moved an energy of adsorption by up to 0.02 eV (1.2%), a wider cell (where the site was the same) by 0.01 eV (0.7%), and more held layers by 0.02 eV (0.9%), where the percentages are of those energies' mean size. r²SCAN+rVV10 makes the clean slab a stronger magnet than rev-vdW-DF2 does (1.80 μB an atom against 1.67), and can stand apart on it: counted from CH₄ and H₂, it puts a C atom 0.67 eV higher, against at most 0.13 on the pure metals without spin.", "method": "Plane-wave PAW DFT in our DFT code. rev-vdW-DF2 made the structures and vibrations, from starts that learned potentials proposed, and r²SCAN+rVV10, optB88-vdW and RPBE are single points on those structures. optB88-vdW is close kin to rev-vdW-DF2, so their agreement shows little, and RPBE has no dispersion, so it binds large fragments too weakly. A star marks what is adsorbed. Each fragment is alone in its cell on a clean face, where a film that grows is crowded and rough. Energies are electronic, with no zero-point energy unless they say so. The slab is Co100, with its lowest 50 atoms held, in a cell of 1.33 nm² by 25 Å, with a dipole correction. Its k-mesh is 2×2 shifted for structures and 2×2 shifted for energies, which are extrapolated from a Gaussian smearing of 0.2 eV. Each energy had a search for lower electronic states. rev-vdW-DF2's also tested for a magnet, and the other methods have spin only where it found one. Wavenumbers are with the slab held still, so by the reduced mass the stretch of a bond to one of its atoms is too low, by up to about half where that atom is much the lighter. Reactants and products are each at their lowest found, and apart, from runs that aren't among those timed here. Atoms count as bonded within 1.22 times the sum of their covalent radii plus 0.1 Å, and hollows of different stacking aren't told apart.", "search": "The learned potential PET-MAD began 18 scans and 40 guesses with the bonds half made, and refined the lowest, which it also tried at 24 other places. Another learned potential climbed from 32 copies of the lowest tops. DFT tried 1 of the lowest paths, and a lower one may exist. Moves between sites and conformers are taken to be faster than the step. One calculator jumped between all these structures, which is the likely cause of any warning on its trajectory's energy.", "known_errors": ["Against 15 barriers of small molecules on Ru, Rh, Ir and NiAl, derived from measurements (three are those of functionals that match molecular beams, one of them RPBE), the mean absolute error was 0.41 eV (46% of the mean size) in rev-vdW-DF2, 0.50 (55%) in r²SCAN+rVV10, 0.35 (39%) in optB88-vdW and 0.16 (18%) in RPBE. On average rev-vdW-DF2 put the 7 from the gas 0.56 eV (77%) too low, the 5 splittings on the surface 0.29 eV (31%) too low and the 3 recombinations 0.28 eV (22%) too high. In rev-vdW-DF2, 29 differences between them of over 0.2 eV (0.87 on average) were 58% off, and 86% had the right sign. So rev-vdW-DF2 missed our pass mark (0.2 eV and 25%, with differences under 50% off and 85% right in sign). RPBE met it. Trends between faces are barely tested. No measured case had a halogen, a precursor or a large ligand, or was on Mo or a silicide.", "A random 162 steps were searched again on PET-MAD alone, about three times as hard and from another seed. In rev-vdW-DF2 its top was over 0.1 eV lower (about 14% of a typical barrier) in 24, and that much higher in 11. Only 10 of the lower ones were converged saddles that lead to the products, and those were at most 0.5 eV lower.", "As a test of the program alone, VASP made r²SCAN+rVV10 single points on the same structures for 1099 steps of smaller fragments without spin. Its barriers differed from our DFT code's by a mean 0.004 eV (0.6% of their mean size), and by at most 0.03."], "outcome": "The top is a saddle that was converged on DFT's forces, with a negative curvature along its mode. DFT relaxations from its two sides gave the structures before and after it. Those could stop at 0.05 eV/Å, so either may be a shelf and no true minimum.", "top_above_the_reactants_eV": {"rev-vdW-DF2": 0.76, "r²SCAN+rVV10": 0.96, "optB88-vdW": 0.9, "RPBE": 1.36, "range": "0.60 eV, 60% of their mean size (0.20 eV without RPBE)"}, "reaction_energy_eV": {"rev-vdW-DF2": -0.27, "r²SCAN+rVV10": -0.16, "optB88-vdW": -0.13, "RPBE": -0.2, "range": "0.14 eV, 74% of their mean size (0.14 eV without RPBE)", "signs": "agree"}, "rates": {"about": "By transition-state theory, at kT/h over the highest in free energy of the top and the two sides, with no tunnelling, diffusion or count of equivalent paths. Where two fragments meet, a constant is per site, and is to be multiplied by both coverages. The adsorbate's atoms vibrate harmonically on a rigid slab, with imaginary modes and those under 50 cm⁻¹ raised to that, which understates the entropy of what is loosely bound.", "°C": [200, 300, 400], "forward": {"rev-vdW-DF2_zero_point_change_to_the_top_eV": -0.1, "rev-vdW-DF2_prefactor_over_the_top_at_300_°C_per_s": "5.5e+11", "log10_rate_constant_per_s": {"rev-vdW-DF2": [4.7, 5.9, 6.8], "r²SCAN+rVV10": [2.5, 4.2, 5.3], "optB88-vdW": [3.1, 4.7, 5.8], "RPBE": [-1.7, 0.7, 2.4], "range": [6.4, 5.2, 4.4], "range_without_RPBE": [2.2, 1.7, 1.5]}}, "backward": {"rev-vdW-DF2_zero_point_change_to_the_top_eV": -0.01, "rev-vdW-DF2_prefactor_over_the_top_at_300_°C_per_s": "4.5e+11", "log10_rate_constant_per_s": {"rev-vdW-DF2": [0.8, 2.7, 4.0], "r²SCAN+rVV10": [-0.1, 1.9, 3.4], "optB88-vdW": [0.8, 2.7, 4.0], "RPBE": [-4.8, -1.9, 0.1], "range": [5.6, 4.6, 3.9], "range_without_RPBE": [0.9, 0.8, 0.6]}}}, "in_rev-vdW-DF2": {"apart": {"Si(CH3)2(N(C(CH3)(NCH(CH3)2))(CH(CH3)2))*": "N to 1 Co (×2); Si to 3 Co", "CH3*": "C to 3 Co", "Si(CH3)(N(C(CH3)(NCH(CH3)2))(CH(CH3)2))*": "Si to 3 Co; N to 1 Co (×2)"}, "along_the_path": {"before": {"eV_against_the_top_on_the_structures_mesh": -0.51, "parting_Si28–C29_Å": 1.91, "bonded": "C to 1 Co; N to 2 Co; N to 1 Co; Si to 3 Co"}, "top": {"eV_against_the_top_on_the_structures_mesh": 0.0, "parting_Si28–C29_Å": 2.32, "bonded": "C to 1 Co (×2); N to 2 Co; N to 1 Co; Si to 3 Co"}, "after": {"eV_against_the_top_on_the_structures_mesh": -0.54, "parting_Si28–C29_Å": 3.39, "bonded": "C to 1 Co; N to 2 Co; N to 1 Co; Si to 3 Co; C to 3 Co"}}, "at_the_top": {"bonds_to_the_slab_Å": {"C5–Co(s)": [1.98], "N6–Co(s)": [2.01, 2.1], "N17–Co(s)": [2.14], "Si28–Co(s)": [2.21, 2.27, 2.54], "C29–Co(s)": [2.1]}, "own_bonds_Å": {"C1–C5": 1.53, "C5–N6": 1.45, "N6–C7": 1.51, "C7–C9": 1.52, "C7–C13": 1.53, "C5–N17": 1.52, "N17–C18": 1.51, "C18–C20": 1.54, "C18–C24": 1.52, "N17–Si28": 1.86, "Si28–C29": 2.32, "Si28–C33": 1.9}, "bader_charge_e": -0.44, "bader_charges_e": {"C1": 0.02, "C5": 0.44, "N6": -1.0, "C7": 0.31, "C9": 0.01, "C13": 0.01, "N17": -1.28, "C18": 0.31, "C20": 0.02, "C24": 0.01, "Si28": 1.81, "C29": -0.38, "C33": -0.69}, "work_function_eV": {"clean": 5.22, "with_it": 3.83}, "d_band_centre_of_the_bonded_atoms_when_clean_eV": -1.39, "moment_of_the_cell_μB": {"clean": 165.6, "with_it": 162.82}, "largest_move_of_a_slab_atom_Å": 0.2, "wavenumbers_cm-1": "182i 73 83 86 92 121 127 133 153 162 185 194 207 209 215 222 230 239 261 263 273 284 301 317 332 348 357 373 383 402 438 476 485 554 575 598 647 662 673 733 759 768 776 842 863 886 890 895 915 915 933 999 1035 1062 1088 1099 1105 1109 1139 1147 1193 1230 1275 1293 1303 1331 1333 1339 1345 1350 1353 1364 1384 1390 1392 1396 1405 1409 1415 1421 1422 1429 1434 1445 1451 2704 2795 2829 2889 2893 2895 2923 2938 2946 2953 2961 2969 2981 2989 2999 3000 3008 3013 3031 3035 3037 3044 3048", "structure_Å": "C1 0.00 0.00 2.87; H2 0.34 -1.00 2.58; H3 0.87 0.66 2.84; H4 -0.35 -0.05 3.92; C5 -1.09 0.48 1.92; N6 -2.19 -0.45 1.73; C7 -2.70 -1.17 2.96; H8 -2.38 -0.56 3.82; C9 -4.22 -1.25 2.97; H10 -4.57 -1.68 3.93; H11 -4.59 -1.92 2.17; H12 -4.70 -0.27 2.83; C13 -2.11 -2.57 3.18; H14 -2.41 -2.94 4.17; H15 -2.49 -3.27 2.42; H16 -1.01 -2.58 3.12; N17 -1.52 1.92 2.15; C18 -2.56 2.09 3.23; H19 -3.09 1.14 3.25; C20 -1.96 2.34 4.62; H21 -1.10 1.68 4.83; H22 -2.73 2.16 5.38; H23 -1.62 3.38 4.73; C24 -3.63 3.14 2.93; H25 -4.28 3.26 3.81; H26 -3.23 4.12 2.66; H27 -4.30 2.80 2.11; Si28 -0.13 3.11 1.83; C29 -0.90 5.28 2.17; H30 -1.71 6.03 2.00; H31 -1.32 4.72 3.03; H32 -0.02 5.82 2.54; C33 1.02 3.37 3.32; H34 0.52 3.68 4.24; H35 1.60 2.46 3.51; H36 1.74 4.15 3.02; Co(s) -0.51 0.35 0.03; Co(s) -3.12 0.26 0.10; Co(s) -1.80 -1.75 0.14; Co(s) -1.84 2.42 0.09; Co(s) 0.75 2.43 -0.08; Co(s) -0.58 4.62 0.19"}}, "notes": ["Whatever has over nine atoms other than H is in a wider cell than the rest. Each energy is taken against its own cell's clean slab."], "doubts": ["Some of these results are doubtful; see the notes after them."], "notes_on_the_results": {"doubts": ["The top changes the cell's moment by -2.8 μB in rev-vdW-DF2, but by +0.0 in r²SCAN+rVV10, so their magnetic states may differ."]}, "run_times": ["a search for a fragment's poses with the learned potential PET-MAD (136 atoms): 1,520 s on 16 vCPUs (AMD EPYC).", "a search for a step's saddles with the learned potential PET-MAD (136 atoms): 2,086 s on 16 vCPUs (AMD EPYC).", "rev-vdW-DF2 search for a saddle and its ends in our DFT code, with the learned potential PET-MAD choosing the steps (136 atoms): 2,405 s on 16 vCPUs (AMD EPYC).", "rev-vdW-DF2 relaxation of a slab in our DFT code (100 atoms): 225 s on 16 vCPUs (AMD EPYC).", "rev-vdW-DF2 single point on a slab in our DFT code, with a search for lower electronic states, 3 runs (100 to 136 atoms): 416 to 685 s each on 16 vCPUs (AMD EPYC, Intel Xeon).", "r²SCAN+rVV10 single point on a slab in our DFT code, with a search for lower electronic states, 2 runs (100 to 136 atoms): 836 to 1,357 s each on 16 vCPUs (Intel Xeon).", "optB88-vdW single point on a slab in our DFT code, with a search for lower electronic states, 2 runs (100 to 136 atoms): 289 to 583 s each on 16 vCPUs (AMD EPYC).", "RPBE single point on a slab in our DFT code, with a search for lower electronic states, 2 runs (100 to 136 atoms): 297 to 623 s each on 16 vCPUs (AMD EPYC, Intel Xeon).", "searches for saddles and their ends with a learned potential, and not DFT (136 atoms): 21 s on one shared H100.", "rev-vdW-DF2 force constants of an adsorbate by finite differences in our DFT code, 6 runs (136 atoms): 2,376 to 3,319 s each on 16 vCPUs (AMD EPYC, Intel Xeon)."]}